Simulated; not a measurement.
{"fragment": "CH2CC", "formula": "C3H2", "face": "C49-TiSi₂(021)", "about": "Part of a network of reactions for the thermal atomic layer deposition of TiSi2 on itself. The slab was cut from the crystal at rev-vdW-DF2's lattice (a = 3.537, b = 13.585, c = 3.572 Å), and is 8.6 Å thick, with its lowest 56% of atoms held and Si outermost. In rev-vdW-DF2 it had the lowest surface energy, by only 0.1%, of 34 endings of 9 low-index faces that aren't polar, each in its smallest cell, at chemical potentials midway between those of the film's equilibria with its two neighbouring solids. In rev-vdW-DF2's tests of this slab with Cl, CO and an adatom, a finer k-mesh than the energies' moved an energy of adsorption by up to 0.010 eV (0.7%), a wider cell (where the site was the same) by 0.01 eV (0.8%), and more held layers by 0.04 eV (3.3%), where the percentages are of those energies' mean size. By rev-vdW-DF2's static energies this ending would take up more Si even at the film's Si-poor limit, so a lone fragment here binds to a face that would probably be partly covered. The solid TiSi2 of a cycle's reactions is the usual form, against which this one's static energy is -0.015 eV an atom in rev-vdW-DF2. The film is taken to be this form of the crystal, though it may grow in another, or be amorphous.", "method": "Plane-wave PAW DFT. rev-vdW-DF2 made the structures and vibrations, from starts that learned potentials proposed, and r²SCAN+rVV10, optB88-vdW and RPBE are single points on those structures. optB88-vdW is close kin to rev-vdW-DF2, so their agreement shows little, and RPBE has no dispersion, so it binds large fragments too weakly. A star marks what is adsorbed. Each fragment is alone in its cell on a clean face, where a film that grows is crowded and rough. Energies are electronic, with no zero-point energy unless they say so. The slab is Ti30Si60, with its lowest 50 atoms held, in a cell of 1.36 nm² by 25 Å, with a dipole correction. Its k-mesh is 2×2 shifted for structures and 3×3 for energies, which are extrapolated from a Gaussian smearing of 0.2 eV. Each energy had a search for lower electronic states. rev-vdW-DF2's also tested for a magnet, and the other methods have spin only where it found one. Free molecules and solids were relaxed in rev-vdW-DF2 too, in cells and meshes of their own, and each method has one cutoff for them and the slab. Atoms count as bonded within 1.22 times the sum of their covalent radii plus 0.1 Å, and hollows of different stacking aren't told apart. Wavenumbers are with the slab held still, so by the reduced mass the stretch of a bond to one of its atoms is too low, by up to about half where that atom is much the lighter.", "search": "The learned potential PET-MAD relaxed 112 starts, which were made by docking it at random sites. It then tried 64 changes to the lowest. Another learned potential relaxed 144 more starts. DFT relaxed 5 of the proposed structures.", "known_errors": ["Against 9 binding energies of H, O and small molecules on Ru, Rh and Ir, derived from measurements, the mean absolute error was 0.33 eV (29% of the mean size) in rev-vdW-DF2, 0.49 (43%) in r²SCAN+rVV10, 0.33 (29%) in optB88-vdW and 0.29 (25%) in RPBE. In rev-vdW-DF2, all of them were too strong. RPBE's error is mostly that of NH₃ and two alkanes, which it binds too weakly or not at all. In rev-vdW-DF2, 7 differences between them of over 0.2 eV (0.61 on average) were 25% off, and 100% had the right sign. So rev-vdW-DF2 missed our pass mark (0.2 eV and 25%, with differences under 50% off and 85% right in sign). Trends between faces are barely tested. No measured case had a halogen, a precursor or a large ligand, or was on Mo or a compound.", "A random 75 early fragments were searched again, about three times as hard and from another seed. In rev-vdW-DF2 that found a state over 0.1 eV lower (3% of a mean formation energy) in 6 of them, by at most 0.8 eV. The larger ones among them had had about 50 to 65 starts on PET-MAD, where later ones have 112."], "formation_energy_eV": {"reaction": "3 CH4(g) → CH2CC* + 5 H2(g)", "rev-vdW-DF2": 3.67, "r²SCAN+rVV10": 4.08, "optB88-vdW": 3.64, "RPBE": 4.68, "range": "1.04 eV, 26% of their mean size (0.44 eV without RPBE)", "signs": "agree"}, "in_rev-vdW-DF2": {"bonded": "C to 1 Si and 2 Ti; C to 1 Ti; C to 1 Si", "bonds_to_the_slab_Å": {"C1–Si(s)": [1.82], "C1–Ti(s)": [2.32, 2.53], "C2–Ti(s)": [2.37], "C3–Si(s)": [1.97]}, "own_bonds_Å": {"C1–C2": 1.27, "C2–C3": 1.43, "C3–H4": 1.1, "C3–H5": 1.1}, "bader_charge_e": -1.62, "bader_charges_e": {"C1": -0.91, "C2": -0.38, "C3": -0.48, "H4": 0.06, "H5": 0.08}, "work_function_eV": {"clean": 4.95, "with_it": 4.62}, "d_band_centre_of_the_bonded_atoms_when_clean_eV": 1.01, "largest_move_of_a_slab_atom_Å": 0.35, "poses_and_their_eV_above_it_on_the_structures_mesh": [["C to 2 Si and 1 Ti; C to 1 Si and 1 Ti; C to 1 Si", -0.01], ["C to 1 Si and 2 Ti; C to 1 Ti; C to 1 Si", 0.0], ["C to 2 Si and 1 Ti; C to 1 Si and 1 Ti; C to 1 Si", 0.04], ["C to 1 Si and 2 Ti; C to 1 Si and 1 Ti; C to 1 Ti", 0.05]], "structure_Å": "C1 0.00 0.00 0.64; C2 -0.15 -1.22 0.98; C3 -0.58 -2.52 1.39; H4 -1.47 -2.54 2.03; H5 0.24 -3.09 1.85; Ti(s) -1.64 1.00 -1.00; Ti(s) 0.99 -1.17 -1.10; Si(s) 0.98 1.44 0.09; Si(s) -0.84 -3.30 -0.40"}, "run_times": ["a search for a fragment's poses with the learned potential PET-MAD (95 atoms): 621 s on 16 vCPUs (Intel Xeon).", "relaxations with a learned potential, and not DFT (95 atoms): 23 s on one shared H100.", "rev-vdW-DF2 relaxation of a slab, 6 runs (90 to 95 atoms): 52 to 451 s each on 16 vCPUs (Intel Xeon).", "rev-vdW-DF2 single point on a slab, with a search for lower electronic states, 4 runs (90 to 95 atoms): 31 to 1,489 s each on 16 vCPUs (AMD EPYC, Intel Xeon).", "r²SCAN+rVV10 single point on a slab, with a search for lower electronic states, 2 runs (90 to 95 atoms): 119 to 183 s each on 16 vCPUs (AMD EPYC).", "optB88-vdW single point on a slab, with a search for lower electronic states, 2 runs (90 to 95 atoms): 33 to 64 s each on 16 vCPUs (AMD EPYC).", "RPBE single point on a slab, with a search for lower electronic states, 2 runs (90 to 95 atoms): 44 to 84 s each on 16 vCPUs (AMD EPYC, Intel Xeon).", "rev-vdW-DF2 force constants of an adsorbate by finite differences in the DFT code (95 atoms): 556 s on 16 vCPUs (AMD EPYC)."]}